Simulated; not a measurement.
{"formula": "PrSiP3", "space_group": "Pna2_1", "property": "surface energy and band edges", "of": {"face": "(0 1 0)", "termination": "P, with Si2P at 0.18 Å beneath it as cut"}, "method": {"name": "r²SCAN on a slab, with HSE06 for the band edges that are marked so", "program": "our DFT code", "known_error": "In our tests on ten faces, ionisation energies were on average 0.4 eV off in HSE06 and 0.8 in r²SCAN, and up to 1.1 and 1.7 too low (MgO), and seven faces' affinities 0.3 and 0.4 eV off on average, and up to 0.9 and 1.2; the surface energy is untested."}, "notes": ["The cut breaks 11.8 Si–P (2.24 to 2.26 Å) bonds per nm², for the two new faces together.", "The band edges leave out the 4f levels of Pr, which may really lie in the gap and set the ionisation energy or the affinity.", "The slab is bare and stoichiometric. A learned potential (PET-OMat) chose its cut and starting positions, from which r²SCAN relaxed it, with its middle held. A reconstruction may have been missed.", "The remaining notes are on the crystal's structure and ground state.", "Pr is calculated as trivalent, with its 4f electrons held in the core, so their moment and levels are left out. Its PAW file is pslibrary's, regenerated with an added f projector that was set by agreement with VASP."], "caution": "The crystal's structure or ground state is in some doubt; see the notes after the results.", "values": {"surface_energy_J_per_m2": 0.96, "ionisation_energy_eV": 5.57, "electron_affinity_eV": 5.07, "ionisation_energy_hse06_eV": 5.73, "electron_affinity_hse06_eV": 4.87, "gap_at_face_eV": 0.49, "tensile_surface_stress_averaged_over_directions_N_per_m": 1.0, "outer_atoms_move_out_from_slab_middle_A": {"P": 0.16}}, "structure": {"cell": {"a": 5.904, "b": 25.523, "c": 5.738}, "sites": [["Pr", "4a", 0.025, 0.0984, 0], ["Pr", "4a", 0.026, 0.4098, 0.4993], ["Si", "4a", 0.055, 0.7062, 0.4213], ["Si", "4a", 0.1155, 0.2092, 0.4235], ["P", "4a", 0.0187, 0.1281, 0.5025], ["P", "4a", 0.0227, 0.7118, 0.032], ["P", "4a", 0.029, 0.3754, 0.0022], ["P", "4a", 0.0867, 0.2162, 0.0339], ["P", "4a", 0.1836, 0.9977, 0.2979], ["P", "4a", 0.1853, 0.9978, 0.6957]], "relaxed_in": "r²SCAN", "starting_structure": "a calculated one from the Materials Project", "slab": {"atoms": 80, "thickness_A": 51.0, "surface_cell": {"a": 5.74, "b": 5.9, "gamma": 90.0}}}, "ground_state": {"method": "r²SCAN", "program": "our DFT code", "energy_above_hull_meV_per_atom": 0, "magnetic_order_without_4f_moments": "none"}, "notes_on_the_results": {"notes": ["The remaining notes are on the crystal's structure and ground state.", "In r²SCAN, a gap as narrow as this crystal's is often half the real one, or less."]}, "run_times": {"this_property": ["The learned potential PET-OMat, first guess at the structure, which DFT may not use (40 atoms): 13 s on 4 vCPUs (AMD EPYC).", "The learned potential PET-OMat, screening and relaxations of candidate slabs, 3 runs (at most 128 atoms): from 1.7 min (1 face) to 7.1 min (12 faces) on 16 vCPUs (AMD EPYC), summing to 12 min.", "Our DFT code, r²SCAN relaxation in a fixed cell, 10 runs (cell with vacuum): from 33 s (40 atoms, 16 k-points, 5 steps) to 2.8 min (120 atoms, 4 k-points, 6 steps) on 16 vCPUs, summing to 16 min.", "Our DFT code, r²SCAN single point, 17 runs: from 11 s (40 atoms, 9 k-points, cell with vacuum) to 9.2 min (120 atoms, 30 k-points, cell with vacuum) on 16 vCPUs, summing to 29 min.", "Our DFT code, r²SCAN single point with band energies, 4 runs: from 46 s (40 atoms, 30 k-points, bands at 1 k-point) to 7.7 min (120 atoms, 10 k-points, bands at 13 k-points, cell with vacuum) on 16 vCPUs, summing to 15 min.", "Our DFT code, HSE06 single point with band energies (40 atoms, 12 k-points, bands at 7 k-points): 16 min on 32 vCPUs (Intel Xeon).", "Our DFT code, HSE06 single point, 3 runs (80 atoms, cell with vacuum): from 47 min (4 k-points) to 1.8 h (3 k-points) on 32 vCPUs (Intel Xeon), summing to 3.7 h.", "Our DFT code, HSE06 single point (40 atoms, 9 k-points, cell with vacuum): 11 min on 16 vCPUs (Intel Xeon).", "Together these used 150 vCPU-hours.", "These runs were for 5 cuts of its faces together."]}}